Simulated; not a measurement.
{"formula": "CsCr2TiO8", "space_group": "C2/m", "property": "magnetic ground state among collinear orders", "method": {"name": "r²SCAN+U (U = 1 eV on Cr and 1.4 eV on Ti)", "program": "dft", "known_error": "On oxides and halides with a U in our tests, it told rightly whether a magnet has a net moment or is an antiferromagnet in 158 of 184, missed measured ordered moments by 0.3 μB on average, and gave an order to 10 of 11 that really have none. Its competing phases and elements may have used any of our builds. Put on one zero, their energies agreed within 0.13 meV per atom in nine of ten, but about one magnetic run in fifty ended in another state."}, "notes": ["The moments are spins alone, and a site's is that within a sphere whose radius is about 0.4 of its atom's shortest bond.", "A label such as O1 counts that element's sites, in the structure's order.", "The polarisation is averaged over about 0.1 eV."], "caution": "Some of these results are doubtful; see the notes after them.", "values": {"magnetic_order": "ferromagnetic", "kind_of_order_is_decided_in_this_method": false, "net_moment_μB_per_formula_unit": 1.0, "magnetisation_T": 0.056, "site_moments_μB": {"Cr": 0.39, "Ti": 0.19, "O1": -0.06, "O2": -0.03, "O3": -0.03}, "spin_polarisation_at_fermi_level_percent": 100, "whole_band_gap_of_the_insulating_spin_eV": 2.69, "list_of_orders": [{"order": "parallel spins", "energy_meV_per_magnetic_atom": 0}, {"order": "spins opposed in none of the Cr–Cr pairs at 4.26 Å, none at 4.64 Å and all at 5.55 Å", "energy_meV_per_magnetic_atom": 0.1}, {"order": "spins opposed in all of the Cr–Cr pairs at 4.26 Å, half at 4.64 Å and all at 5.55 Å (0.1 μB on Ti)", "energy_meV_per_magnetic_atom": 34}, {"order": "spins opposed in all of the Cr–Cr pairs at 4.26 Å, half at 4.64 Å and none at 5.55 Å (0.1 μB on Ti)", "energy_meV_per_magnetic_atom": 34}]}, "structure": {"cell": {"a": 9.035, "b": 5.504, "c": 8.447, "beta": 94.37}, "sites": [["Cs", "2a", 0, 0, 0], ["Cr", "4i", 0.3635, 0, 0.6945], ["Ti", "2c", 0, 0, 0.5], ["O", "4i", 0.2082, 0, 0.5748], ["O", "4i", 0.3262, 0, 0.8769], ["O", "8j", 0.0387, 0.2488, 0.3423]], "relaxed_in": "r²SCAN+U (U = 1 eV on Cr and 1.4 eV on Ti)", "starting_structure": "a calculated one from the Alexandria database"}, "ground_state": {"method": "r²SCAN+U", "program": "dft", "energy_above_hull_meV_per_atom": 55}, "notes_on_the_results": {"notes": ["By their coarse meshes of k-points, the list's energies can be several meV off.", "The magnetic order is undecided, since the lowest states are too close to rank with confidence. One of them has opposed spins and no net moment, and the values are for another. The pairs that O bridges at over 140° are Cr–O–Ti at 3.48 Å (145°) and 3.56 Å (162°).", "This is the lowest state found from 20 collinear starts. The list's distances and energies, per Cr, are from rougher runs with fewer k-points, on the structure relaxed from parallel spins. With the full k-points, and relaxed only where that promised a gain, the best other state lies 0.2 meV per Cr higher. The list leaves out further states, from +50 up.", "The electrons with a U may settle in several states, and this is the lowest that a search found in this cell.", "The ground state's Fermi level lies about 0.5 eV above a gap of about 1.7 eV, with 1 electron between them for every 12 atoms. It is a half-metal, with its gap in the minority spin.", "The crystal comes out as a metal with its U, which suits insulators: a U favours moments, and an order of charges or orbitals that would open a gap can be missed."]}}